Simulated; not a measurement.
{"formula": "TaVPt6", "space_group": "P4/mmm", "property": "relaxed structure and formation energy", "method": {"name": "r²SCAN", "program": "our DFT code", "known_error": "On magnetic metals in our tests, it missed measured formation enthalpies by 0.08 eV per atom and volumes by 2% on average. Its competing phases and elements may have used any of our builds. Put on one zero, their energies agreed within 0.13 meV per atom in nine of ten, but about one magnetic run in fifty ended in another state."}, "notes": ["A learned potential took the relaxation's first steps, and DFT finished it. No distortion of lower symmetry was looked for, except any that an order of spins or orbitals brings, so the crystal may be unstable against one.", "The values with spin–orbit coupling rest on a further run, with no atom moved and the spins started along c. All the others leave it out. In our tests on six compounds, our DFT code and VASP differed by 0.01 eV per atom on average in the coupling's effect on the formation energy.", "The hull is built from a list of measured and predicted phases of these elements, in the same method. Most of those were relaxed by a learned potential and then loosely by DFT, which in a few left the potential's cell as it was.", "In our tests the cohesive energies of 22 transition metals missed by 0.4 eV per atom on average, and a compound carries its elements' errors in proportion.", "The states at the Fermi level are averaged over about 0.1 eV.", "A label such as Pt1 counts that element's sites, in the structure's order.", "The formation energy is relative to bcc Ta, bcc V and fcc Pt.", "Our list of phases has no other structure of this formula, so none was compared.", "r²SCAN can give a metal moments that are too large, or that the real one lacks, and can choose the wrong order."], "structure": {"cell": {"a": 3.948, "c": 7.866}, "sites": [["Ta", "1a", 0, 0, 0], ["V", "1b", 0, 0, 0.5], ["Pt", "1c", 0.5, 0.5, 0], ["Pt", "1d", 0.5, 0.5, 0.5], ["Pt", "4i", 0, 0.5, 0.2477]], "relaxed_in": "r²SCAN", "before_relaxation": {"source": "a calculated one from the Alexandria database", "space_group": "P4/mmm", "cell": {"a": 3.973, "c": 7.906}, "sites": [["Ta", "1a", 0, 0, 0], ["V", "1b", 0, 0, 0.5], ["Pt", "1c", 0.5, 0.5, 0], ["Pt", "1d", 0.5, 0.5, 0.5], ["Pt", "4i", 0, 0.5, 0.249]]}}, "values": {"formation_energy_eV_per_atom": -0.619, "energy_above_hull_meV_per_atom": 27, "cohesive_energy_eV_per_atom": 6.46, "band_gap_eV": 0.0, "states_at_fermi_level_per_eV_per_atom": 0.32, "unenhanced_sommerfeld_coefficient_mJ_per_K2_per_mol_of_atoms": 0.76, "density_g_per_cm3": 18.99, "volume_Å3_per_atom": 15.33, "magnetic_order": "ferromagnetic", "kind_of_order_is_decided_in_this_method": true, "net_moment_μB_per_formula_unit": 2.14, "formation_energy_with_spin_orbit_eV_per_atom": -0.6, "band_gap_with_spin_orbit_eV": 0.0, "states_at_fermi_level_with_spin_orbit_per_eV_per_atom": 0.36, "dimensions_of_bonding": 3, "is_polar": false, "nearest_neighbours_Å": {"Pt–Pt": 2.77, "Ta–Pt": 2.77, "V–Pt": 2.79}, "neighbours": {"Ta": "12 Pt (8 at 2.77 and 4 at 2.79 Å) [cuboctahedron]", "V": "12 Pt (4 at 2.79 and 8 at 2.80 Å) [cuboctahedron]", "Pt1": "8 Pt at 2.77 Å and 4 Ta at 2.79 Å [cuboctahedron]", "Pt2": "4 V at 2.79 Å and 8 Pt at 2.80 Å [cuboctahedron]", "Pt3": "2 Ta at 2.77 Å, 8 Pt (2 at 2.77, 4 at 2.79 and 2 at 2.80 Å) and 2 V at 2.80 Å [cuboctahedron]"}, "shortest_distances_of_other_pairs_Å": {"Ta–V": 3.93, "Ta–Ta": 3.95, "V–V": 3.95}, "lowest_mixture_of_other_formulas": [{"formula": "TaPt3", "space_group": "P2_1/m", "share_of_atoms": 0.5, "formation_energy_eV_per_atom": -0.769, "structure_is_from": "the Materials Project"}, {"formula": "VPt3", "space_group": "Pm-3m", "share_of_atoms": 0.5, "formation_energy_eV_per_atom": -0.524, "structure_is_from": "the Materials Project"}], "energy_above_that_mixture_meV_per_atom": 27}, "run_times": {"relaxation_and_ground_state": ["The learned potential PET-OMat, first guess at the structure, which DFT may not use (8 atoms): 7 s on 4 vCPUs (Intel Xeon).", "Our DFT code, r²SCAN single point, 11 runs: from 8 s (8 atoms, 294 k-points, light settings) to 31 s (8 atoms, 810 k-points, spin-polarised) on 4 vCPUs, summing to 3.4 min.", "Our DFT code, r²SCAN single point, 4 runs (spin-polarised): from 10 s (16 atoms, 150 k-points, light settings) to 30 s (16 atoms, 392 k-points) on 16 vCPUs (AMD EPYC), summing to 79 s.", "Our DFT code, r²SCAN relaxation, 2 runs (spin-polarised): 13 s (8 atoms, 294 k-points, 5 steps) and 34 s (16 atoms, 392 k-points, 4 steps) on 16 vCPUs (AMD EPYC).", "Our DFT code, r²SCAN single point with band energies (8 atoms, 784 k-points, bands at 186 k-points, spin-polarised): 15 s on 16 vCPUs (AMD EPYC).", "Our DFT code, r²SCAN single point with density of states (8 atoms, 144 k-points, 1,152-point k-mesh for the density of states, spin-polarised): 11 s on 16 vCPUs (AMD EPYC).", "Our DFT code, r²SCAN+SOC single point with density of states (8 atoms, 144 k-points, 1,152-point k-mesh for the density of states): 23 s on 16 vCPUs (AMD EPYC).", "Together these used 61 vCPU-minutes."]}}